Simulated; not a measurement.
{"formula": "CsCmTe2", "space_group": "P6_3/mmc", "property": "refractive index and optical absorption", "method": {"name": "r²SCAN+rVV10 by independent particles, moved to HSE06's gap, without excitons, local fields, phonons or spin–orbit coupling", "program": "dft", "known_error": "We have no test on magnets, and in our tests on 54 other crystals with direct gaps over 1.2 eV, it missed the refractive index measured below the gap by 3% on average."}, "notes": ["In a magnet one shift for all transitions is crude, and those within an ion's own shell, which colour many such crystals, are missing. If p, d or f levels of Cm and Te form a band edge, spin–orbit coupling mixes them, which can brighten a weak or forbidden transition, though not one that parity forbids, and can shrink the spread between polarisations. r²SCAN+rVV10 misplaces the f levels of Cm, so the transitions from or to them are unreliable.", "The onsets share the error of HSE06's gap. We have no test on such magnets, and in our tests on four magnetic dioxides of actinides HSE06 missed the measured gap by 0.3 eV on average.", "The remaining notes are on the crystal's structure and ground state.", "Nearly all the compounds of Cm from which the hull is built are copies of like elements' compounds, so a missing competing phase is likelier than usual.", "The gap in r²SCAN+rVV10 is typically 20 to 30% too narrow, by our tests.", "With spin–orbit coupling a gap in r²SCAN+rVV10 is usually too narrow, so it needn't be nearer the real one than the gap without.", "r²SCAN+rVV10 can choose the wrong magnetic order, or give one to a crystal that really has none."], "caution": "Some of these results are doubtful; see the notes after them.", "values": {"refractive_index_at_long_wavelengths": 2.53, "electronic_permittivity": 6.38, "refractive_index_at_589_nm": 2.92, "refractive_index_at_589_nm_by_polarisation": {"across c": 3.03, "along c": 2.68}, "birefringence_at_long_wavelengths": 0.152, "birefringence_at_589_nm": 0.434, "abbe_number": null, "onset_of_direct_absorption_at_1_per_μm_eV": 2.15, "onset_above_band_gap_eV": 0.14, "onset_of_direct_absorption_at_10_per_μm_eV": 2.75, "direct_absorption_at_589_nm_per_μm": 0.77, "efficiency_of_an_ideal_solar_cell_0.5_μm_thick_by_direct_absorption_percent": 18.9}, "structure": {"cell": {"a": 4.574, "c": 17.717}, "sites": [["Cs", "2c", "1/3", "2/3", 0.25], ["Cm", "2a", 0, 0, 0], ["Te", "4f", "1/3", "2/3", 0.5973]], "relaxed_in": "r²SCAN+rVV10", "starting_structure": "a guess, made by putting other elements into another crystal's structure, with its cell estimated from like compounds, by learned potentials and a fit to DFT's volumes"}, "ground_state": {"method": "r²SCAN+rVV10", "program": "dft", "energy_above_hull_meV_per_atom": 0, "magnetic_order": "antiferromagnetic"}, "notes_on_the_results": {"notes": ["Every transition is moved up by 0.33 eV, which makes the least direct gap 2.01 eV, as in HSE06. That is also its band gap.", "The transition across r²SCAN+rVV10's least direct gap is weak: its Kane energy 2|p|²/m is 0.66 eV, as a mean over polarisations (0.98 across c and 0.00 along c). That is summed over the 2 transitions within about 0.03 eV of the lowest. The first transition at that point whose mean Kane energy is 1 eV or more lies 0.36 eV higher.", "Some polarisation reaches 1 per μm at 2.04 eV, and at 2.51 eV all of them do, a spread of 0.47 eV. By axis, it is first reached at 2.09 eV across c and 2.51 eV along c.", "Up to 9 eV, the mean ε₂, smoothed by 0.1 eV, has peaks of 7.9 at 3.4 eV and 9.4 at 5.5 eV.", "Light of 589 nm lies above the direct gap, so the index there is the real part of a complex one, which we haven't tested and which can change fast with the wavelength. The mean index rises by 0.2989 from 656 to 486 nm, for an Abbe number of 6.4, which doesn't count, since the crystal absorbs at or near those wavelengths.", "Sunlight (AM1.5G) offers 14.3 mA/cm² above the band gap of 2.01 eV, of which a film 500 nm thick on a mirror, with no reflection at its front, absorbs 12.0. With only the radiative loss of a perfect absorber with that gap, a film's efficiency would be 18.9%.", "The order of its spins splits polarisations that the given structure makes alike, so the spread of the onsets is unsure, and the birefringence may owe something to that order.", "Spin–orbit coupling, which is left out, narrows the band gap by an estimated 0.26 eV, and may move the onsets by as much. The absorption at 589 nm could then be much stronger."]}, "run_times": {"this_property": ["HSE06 single point with band energies (16 atoms, 18 k-points, bands at 8 k-points, spin-polarised): 9.1 min on 32 vCPUs (Intel Xeon).", "PBEsol+U single point (16 atoms, 6 k-points, spin-polarised): 18 s on 4 vCPUs (Intel Xeon).", "HSE06 single point (16 atoms, 18 k-points, spin-polarised): 3.7 min on 32 vCPUs (Intel Xeon).", "r²SCAN+rVV10 single point with independent-particle optics, 2 runs (16 atoms, 96 k-points, spin-polarised): 88 s (1 k-point for the optics, 83 empty bands) and 49 min (155 empty bands, k·p interpolation between the k-points) on 16 vCPUs (Intel Xeon).", "Together these used 20 vCPU-hours."]}}